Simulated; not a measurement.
{"formula": "TaW3Mo4", "space_group": "Pmmm", "property": "optical response and colour of a metal", "method": {"name": "r²SCAN", "program": "dft", "known_error": "In our tests on 21 metals, its reflectance near 633 nm missed the measured one by 4 percentage points in the median, but by 19 to 28 in copper, TiN and AuAl₂, and in an earlier test by 38 in VN."}, "notes": ["The spectrum is that of independent particles, without local fields or spin–orbit coupling. The free electrons' damping isn't calculated, but taken as 0.1 eV. The transitions between bands are smeared by 0.1 eV, and their lifetimes, which would smooth peaks and dips, are left out.", "A reflectance is a flat surface's at normal incidence, and the colour is that of its mirror reflection in daylight. They and ε are means over polarisations. The film is free-standing and has that mean ε, and the sunlight is AM1.5G. The sphere is far smaller than the wavelength, and a value for a range is a mean over photon energy.", "The lowest plasmon is taken as the first energy at which ε₁ rises through zero with an ε₂ under 2, or under 5 if that zero is sharp. The strongest peak of energy loss can lie far higher. Over 8 eV ε₁ often grazes zero, so the plasmon can be many eV wide, and another zero could have counted. Its energy hasn't been tested against measurement."], "values": {"unscreened_plasma_energy_of_free_electrons_eV": 7.16, "polarisation_of_plasmon_and_onset": "none, as they are those of the mean ε", "lowest_plasmon_eV": 12.29, "interband_onset_eV": null, "reflectance_percent": {"450 nm": 55, "550 nm": 54, "633 nm": 57, "650 nm": 59}, "permittivity_at_633_nm": {"ε1": -1.4, "ε2": 24}, "interband_ε2": {"0.5 eV": 28, "0.75 eV": 22, "1 eV": 28, "1.25 eV": 34, "1.5 eV": 34, "2 eV": 23, "3 eV": 24, "5 eV": 23}, "plasmonic_quality_−ε1/ε2_at_633_nm": 0.06, "colour_CIELAB": {"L*": 79, "a*": 3, "b*": -1, "C*": 3}, "sunlight_absorbed_by_an_opaque_piece_percent": 36, "daylight_through_a_10_nm_film_percent": 19, "width_of_hyperbolic_range_eV": 0.0, "absorption_of_a_small_sphere_in_water_um2_per_um3": {"400 to 700 nm": 10, "700 to 1350 nm": 4.1}, "mean_interband_ε2_from_800_to_2500_nm": 29}, "structure": {"cell": {"a": 3.176, "b": 4.485, "c": 8.976}, "sites": [["Ta", "1a", 0, 0, 0], ["W", "1c", 0, 0, 0.5], ["W", "2r", 0, 0.5, 0.2511], ["Mo", "1f", 0.5, 0.5, 0], ["Mo", "1h", 0.5, 0.5, 0.5], ["Mo", "2s", 0.5, 0, 0.2547]], "relaxed_in": "r²SCAN", "starting_structure": "a calculated one from the Alexandria database"}, "ground_state": {"method": "r²SCAN", "program": "dft", "energy_above_hull_meV_per_atom": 1, "magnetic_order": "none"}, "notes_on_the_results": {"notes": ["The free electrons' plasma energy is 7.16 eV (7.2 along a, 7.2 along b and 7.1 along c). The mean ε₁ first rises through zero at 2.02 eV, but with an ε₂ of 23 that is too damped to count as a plasmon. The lowest zero that is sharp, or has little loss, is the plasmon at 12.29 eV.", "Up to 8 eV, the mean ε₂ of the transitions between bands has local peaks of 35 at 1.4 eV and 25 at 4.8 eV. It is already over 1 at 0.3 eV, the lowest energy that is looked at, so no onset is given. A clear window, in which it stays under 1 just above the plasmon, is looked for only where the plasmon lies under 5 eV.", "The absorption of a small sphere of it in water has no strong, clear peak between 0.5 and 5 eV, but rises to 23 μm² per μm³ by 5 eV. The sphere's plasmon needs ε₁ near −3.5 and a small ε₂.", "From 3.03 eV to 3.24 eV, ε₁ is negative for one polarisation and positive for another. But to count as hyperbolic it has to be larger in size than ε₂ in both, and no such range is 0.05 eV wide. Within that stretch it comes nearest at 3.13 eV, where ε is −0.51 + 23i along a, 0.51 + 23i along b and 0.18 + 23i along c."]}, "run_times": {"this_property": ["r²SCAN single point with independent-particle optics (8 atoms, 448 k-points, 224-point k-mesh for the optics, 137 bands, k·p interpolation between the k-points): 3.5 min on 4 vCPUs (AMD EPYC)."]}}